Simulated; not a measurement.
{"formula": "Rb4As2S5", "space_group": "Cm", "property": "refractive index and optical absorption", "method": {"name": "r²SCAN+rVV10 by independent particles, moved to HSE06's gap, without excitons, local fields, phonons or spin–orbit coupling", "program": "dft", "known_error": "In our tests on 54 crystals with direct gaps over 1.2 eV, it missed the refractive index measured below the gap by 3% on average, while Abbe numbers were about a quarter too high, and absorption near the edge was often only half the measured."}, "notes": ["Local fields, which are strong in a molecule or a molecular ion, would lower the index most along its bonds, and can halve the birefringence.", "The onsets share the error of HSE06's gap. In our tests on 150 semiconductors to which it gave 1 to 4 eV, HSE06 missed the measured gap by 0.3 eV on average, and was up to about 1 eV too narrow in ionic ones.", "Coordinates of k are in the reciprocal axes of the conventional cell.", "The remaining notes are on the crystal's structure and ground state.", "The gap in r²SCAN+rVV10 is typically 20 to 30% too narrow, by our tests."], "values": {"refractive_index_at_long_wavelengths": 1.98, "electronic_permittivity": 3.9, "refractive_index_at_589_nm": 2.07, "refractive_index_at_589_nm_by_polarisation": {"at 9° from a": 1.94, "nearly perpendicular to the ab plane": 2.12, "along b": 2.13}, "birefringence_at_long_wavelengths": 0.156, "birefringence_at_589_nm": 0.19, "abbe_number": 13, "onset_of_direct_absorption_at_1_per_μm_eV": 3.14, "onset_above_band_gap_eV": 0.13, "onset_of_direct_absorption_at_10_per_μm_eV": 3.5, "direct_absorption_at_589_nm_per_μm": 0, "efficiency_of_an_ideal_solar_cell_0.5_μm_thick_by_direct_absorption_percent": 2.9}, "structure": {"cell": {"a": 10.75, "b": 7.659, "c": 9.071, "beta": 105.29}, "sites": [["Rb", "2a", 0, 0, 0], ["Rb", "2a", 0.1317, 0, 0.5786], ["Rb", "2a", 0.3672, 0, 0.3328], ["Rb", "2a", 0.6913, 0, 0.6218], ["As", "2a", 0.4571, 0, 0.8592], ["As", "2a", 0.7204, 0, 0.2363], ["S", "2a", 0.68, 0, 0.9732], ["S", "4b", 0.1119, 0.2709, 0.2857], ["S", "4b", 0.4373, 0.223, 0.698]], "relaxed_in": "r²SCAN+rVV10", "starting_structure": "a calculated one from the Alexandria database"}, "ground_state": {"method": "r²SCAN+rVV10", "program": "dft", "energy_above_hull_meV_per_atom": 34, "magnetic_order": "none"}, "notes_on_the_results": {"notes": ["Every transition is moved up by 0.64 eV, which makes the least direct gap 3.13 eV, as in HSE06. The band gap in HSE06 is 3.01 eV, and without phonons nothing is absorbed between the two.", "The transition across r²SCAN+rVV10's least direct gap, at the zone-boundary point k = (1, 0, −0.5), is weak: its Kane energy 2|p|²/m is 0.24 eV, as a mean over polarisations. The first transition at that point whose mean Kane energy is 1 eV or more lies 1.19 eV higher.", "Some polarisation reaches 1 per μm at 3.13 eV, and at 3.37 eV all of them do, a spread of 0.25 eV. The first polarisation lies at 26° from c and the last along b, 90° apart.", "Up to 10 eV, the mean ε₂, smoothed by 0.1 eV, has peaks of 3.7 at 4.8 eV, 3.8 at 5.8 eV and 6.5 at 8.0 eV.", "Sunlight (AM1.5G) offers 1.8 mA/cm² above the band gap of 3.01 eV, of which a film 500 nm thick on a mirror, with no reflection at its front, absorbs 1.2 by direct transitions. With only the radiative loss of a perfect absorber with that gap, a film's efficiency would be 2.9%."]}, "run_times": {"this_property": ["HSE06 single point with band energies (11 atoms, 30 k-points, bands at 5 k-points): 37 s on 16 vCPUs (AMD EPYC).", "r²SCAN+rVV10 single point with independent-particle optics (11 atoms, 48 k-points, 111 bands, k·p interpolation between the k-points): 53 s on 4 vCPUs (AMD EPYC).", "r²SCAN+rVV10 single point with independent-particle optics (11 atoms, 48 k-points, 1 k-point for the optics, 22 empty bands): 26 s on 4 vCPUs (AMD EPYC).", "Together these used 15 vCPU-minutes."]}}